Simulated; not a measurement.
{"formula": "ZrPtSn", "space_group": "F-43m", "property": "band gap under pressure", "method": {"name": "r²SCAN, from cells of slightly less and more volume with the shape and atoms relaxed, at 0 K", "program": "dft", "known_error": "In our tests of r²SCAN on nine mostly stiff crystals without moments, the gap's dE/d ln V was on average 1.0 eV from the measured one and its dE/dP 7 meV per GPa, though a soft crystal's error per GPa can be many times that."}, "notes": ["The slopes leave out spin–orbit coupling, which can change them.", "The remaining notes are on the crystal's structure and ground state.", "In an intermetallic compound, boride, carbide or silicide of a transition metal, the gap in r²SCAN can be too wide as well as too narrow.", "With spin–orbit coupling a gap in r²SCAN is usually too narrow, so it needn't be nearer the real one than the gap without."], "structure": {"cell": {"a": 6.378}, "sites": [["Zr", "4a", 0, 0, 0], ["Pt", "4c", 0.25, 0.25, 0.25], ["Sn", "4b", 0.5, 0.5, 0.5]], "relaxed_in": "r²SCAN", "starting_structure": "a calculated one from the Materials Project"}, "values": {"gap_slope_with_pressure_meV_per_GPa": 10.0, "gap_slope_with_log_volume_eV": -1.46, "least_direct_gap_slope_with_log_volume_eV": -1.02, "hydrostatic_bulk_modulus_GPa": 146}, "ground_state": {"method": "r²SCAN", "program": "dft", "energy_above_hull_meV_per_atom": 0, "band_gap_eV": 1.12, "band_gap_with_spin_orbit_eV": 0.98, "magnetic_order": "none"}, "notes_on_the_results": {"notes": ["With 2% less and more volume (steps of 0.02 in ln V), and the shape and atoms relaxed, the pressure changes by +3.06 and −2.79 GPa, which is a bulk modulus of 146 GPa.", "The r²SCAN gap changes by +29 meV when squeezed and by −29 meV when stretched, so dE/d ln V is −1.46 eV and dE/dP is 10.0 meV per GPa.", "The least direct gap changes by +20 meV when squeezed and by −21 meV when stretched, so its dE/d ln V is −1.02 eV and its dE/dP is 7.0 meV per GPa."]}, "run_times": {"this_property": ["r²SCAN relaxation in a fixed cell, 3 runs (3 atoms, 8×8×8 k-mesh, 1 step): 7 to 8 s each on 4 vCPUs (AMD EPYC), summing to 22 s.", "r²SCAN single point with band energies, 3 runs (3 atoms, 5×5×5 k-mesh, bands at 32 k-points): 6 to 7 s each on 4 vCPUs (AMD EPYC), summing to 19 s.", "Together these used 2.7 vCPU-minutes."]}}